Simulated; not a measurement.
{"formula": "Cs2ZrAs2O6", "space_group": "P-3m1", "property": "relaxed structure and formation energy", "method": {"name": "r²SCAN", "program": "dft", "known_error": "On oxides and halides in our tests, it missed measured formation enthalpies by 0.07 eV per atom and volumes by 1% on average. Its competing phases and elements may have used any of our builds. Put on one zero, their energies agreed within 0.13 meV per atom in nine of ten, but about one magnetic run in fifty ended in another state."}, "notes": ["A learned potential took the relaxation's first steps, and DFT finished it. No distortion of lower symmetry was looked for, except any that an order of spins or orbitals brings, so the crystal may be unstable against one.", "The hull is built from a list of measured and predicted phases of these elements, in the same method. Most of those were relaxed by a learned potential and then loosely by DFT, which in a few left the potential's cell as it was.", "In our tests the cohesive energies of 22 transition metals missed by 0.4 eV per atom on average, and a compound carries its elements' errors in proportion.", "The formation energy is relative to bcc Cs, ω-Zr (lower in r²SCAN than its usual form), black As (not its usual form) and O₂ molecules.", "Our list of phases has no other structure of this formula, so none was compared.", "The gap in r²SCAN is typically 20 to 30% too narrow, by our tests."], "structure": {"cell": {"a": 5.729, "c": 7.246}, "sites": [["Cs", "2d", "1/3", "2/3", 0.3922], ["Zr", "1a", 0, 0, 0], ["As", "2d", "1/3", "2/3", 0.9323], ["O", "6i", 0.1727, 0.8273, 0.8229]], "relaxed_in": "r²SCAN", "before_relaxation": {"source": "a calculated one, made by putting other elements into a structure from the Materials Project or the Crystallography Open Database and relaxing it with the learned potential PET-OMat", "space_group": "P-3m1", "cell": {"a": 5.808, "c": 7.26}, "sites": [["Cs", "2d", "1/3", "2/3", 0.3937], ["Zr", "1a", 0, 0, 0], ["As", "2d", "1/3", "2/3", 0.9341], ["O", "6i", 0.1716, 0.8284, 0.823]]}}, "values": {"formation_energy_eV_per_atom": -2.172, "energy_above_hull_meV_per_atom": 28, "cohesive_energy_eV_per_atom": 4.88, "band_gap_eV": 3.51, "gap_is_direct": false, "least_direct_gap_eV": 3.68, "density_g_per_cm3": 4.86, "volume_Å3_per_atom": 18.72, "magnetic_order": "none", "dimensions_of_bonding": 3, "is_polar": false, "nearest_neighbours_Å": {"As–O": 1.78, "Zr–O": 2.14, "Cs–O": 3.26}, "neighbours": {"Cs": "9 O (6 at 3.26 and 3 at 3.50 Å) and 1 As at 3.33 Å [1 more As at 3.91 Å]", "Zr": "6 O at 2.14 Å [ZrO₆ octahedron]", "As": "3 O at 1.78 Å and 1 Cs at 3.33 Å", "O": "1 As at 1.78 Å, 1 Zr at 2.14 Å (As–O–Zr 117°) and 3 Cs (2 at 3.26 and 1 at 3.50 Å)"}, "shortest_distances_of_other_pairs_Å": {"Cs–Cs": 3.66}, "lowest_mixture_of_other_formulas": [{"formula": "CsAsO2", "space_group": "Pbcm", "share_of_atoms": 0.727, "formation_energy_eV_per_atom": -1.622, "structure_is_by_analogy": true}, {"formula": "ZrO2", "space_group": "P2_1/c", "share_of_atoms": 0.273, "formation_energy_eV_per_atom": -3.742, "structure_is_from": "the Materials Project"}], "energy_above_that_mixture_meV_per_atom": 28}, "notes_on_the_results": {"notes": ["Through its 6 O, Zr shares corners with 6 As. Through its 3 O, As shares corners with 3 Zr. That count leaves out Cs.", "No moments survive from a start with parallel spins.", "The band gap is indirect, from a point near k = (0.44, 0.11, 0.5) to Γ. The least direct gap lies at L. Here k is in the reciprocal axes of the conventional cell."]}, "run_times": {"relaxation_and_ground_state": ["r²SCAN single point, 2 runs (11 atoms): 13 s (4×4×4 k-mesh, spin-polarised) and 13 s (240 k-points) on 4 vCPUs (Intel Xeon).", "r²SCAN relaxation (11 atoms, 4×4×4 k-mesh, 5 steps): 23 s on 4 vCPUs (Intel Xeon).", "r²SCAN single point with band energies, 2 runs (11 atoms, 4×4×4 k-mesh): 12 s (bands at 20 k-points) and 16 s (bands at 39 k-points) on 4 vCPUs (Intel Xeon).", "Together these used 5.1 vCPU-minutes."]}}